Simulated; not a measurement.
{"formula": "YbCuGa3", "space_group": "C2/m", "property": "surface energy and work function", "of": {"face": "(1 1 2)", "termination": "Cu, with Ga at 0.09 Å beneath it as cut"}, "method": {"name": "r²SCAN on a slab", "program": "dft", "known_error": "In our r²SCAN tests, work functions were 0.2 eV too low on average and up to 0.7 (37 faces of 16 crystals), and five elements' mean surface energies within 21% of measurement; compounds' are untested."}, "notes": ["The surface stress is rough: in our test on one face of a metal, it went from 0.8 to 1.9 N/m with the mesh and the thickness.", "The cut breaks 17.1 Yb–Ga (3.08 to 3.39 Å), 11.4 Ga–Ga (2.59 to 2.99 Å), 5.7 Cu–Ga (2.45 to 2.46 Å) and 5.7 Yb–Cu (3.14 to 3.16 Å) bonds per nm², for the two new faces together.", "The slab is bare and stoichiometric. A learned potential (PET-OMat) chose its cut and starting positions, from which r²SCAN relaxed it. A reconstruction may have been missed, and no other thickness was tried.", "The values leave out spin–orbit coupling.", "The remaining notes are on the crystal's structure and ground state.", "A real form can lie above another if it is made at high pressure or temperature. DFT can also misrank two forms, as r²SCAN puts rutile above anatase, and hcp Co above bcc.", "r²SCAN binds trivalent Yb too weakly, by about 0.6 eV for each Yb atom beyond its usual error, and divalent YbCl₂ by 0.4, in our tests against measurement. It also puts Yb's filled 4f levels too high, which narrows the gap of a compound of divalent Yb or closes it."], "caution": "The crystal's structure or ground state is in some doubt; see the notes after the results.", "structure": {"cell": {"a": 11.395, "b": 4.087, "c": 8.203, "beta": 111.46}, "sites": [["Yb", "2a", 0, 0, 0], ["Yb", "2c", 0, 0, 0.5], ["Cu", "4i", 0.3833, 0, 0.1892], ["Ga", "4i", 0.2557, 0, 0.3703], ["Ga", "4i", 0.2448, 0, 0.8778], ["Ga", "4i", 0.3958, 0, 0.7002]], "relaxed_in": "r²SCAN", "starting_structure": "a measured one from the Crystallography Open Database", "slab": {"atoms": 50, "thickness_A": 12.7, "surface_cell": {"a": 6.05, "b": 11.58, "gamma": 90.3}}}, "values": {"surface_energy_J_per_m2": 0.99, "work_function_eV": 4.06, "tensile_surface_stress_averaged_over_directions_N_per_m": 1.5, "outer_atoms_move_out_from_slab_middle_A": {"Cu": -0.26}}, "ground_state": {"method": "r²SCAN", "program": "dft", "energy_above_hull_meV_per_atom": 7, "magnetic_order": "none"}, "notes_on_the_results": {"notes": ["The remaining notes are on the crystal's structure and ground state.", "Its volume ends 6% smaller than in the measured structure from which it began, which is beyond the usual error.", "The crystal lies 7 meV per atom above another structure of this formula, one built by analogy with a form of SmCuGa₃, in space group I4mm.", "Spin–orbit coupling takes the ground state's density of states at the Fermi level from 0.49 to 0.82 per eV per atom. So large a change may come from a sharp peak, and is then unreliable."]}, "run_times": {"this_property": ["The learned potential PET-OMat, first guess at the structure, which DFT may not use (10 atoms): 13 s on 4 vCPUs (AMD EPYC).", "The learned potential PET-OMat, screening and relaxations of candidate slabs, 3 runs (at most 112 atoms): from 32 s (1 face) to 5.1 min (17 faces) on 16 vCPUs (Intel Xeon), summing to 6.5 min.", "r²SCAN relaxation in a fixed cell, 3 runs (cell with vacuum, 5 steps): from 2.1 min (50 atoms, 24 k-points) to 2.9 min (60 atoms, 18 k-points) on 16 vCPUs (Intel Xeon), summing to 7.4 min.", "r²SCAN single point, 6 runs: from 65 s (10 atoms, 1,170 k-points) to 2.9 min (60 atoms, 42 k-points, cell with vacuum) on 16 vCPUs (Intel Xeon), summing to 12 min.", "Together these used 6.8 vCPU-hours.", "These runs were for 3 cuts of its faces together."]}}